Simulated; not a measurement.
{"formula": "Ti2CrFeIr2Al2", "space_group": "P-4m2", "property": "orbital make-up of the electronic states", "method": {"name": "r²SCAN, with Löwdin's projections of the states", "program": "our DFT code", "known_error": "In our tests on 61 crystals, our DFT code and VASP agreed within 0.05 eV on a centre and 1 point on a share nine times in ten, but another choice of orbitals often changes a share by 10 to 60% of itself, and typically moves a centre by 0.1 eV, or by 0.3 for an early metal's d and 0.7 for a metal's p."}, "notes": ["Our DFT code projects the states on free atoms' orbitals, made orthogonal by Löwdin's method, and our own script averages over energy, so counts and shares are approximate.", "A shell's centre is the mean energy of the middle 80% of its filled states, over all its element's atoms, and its marks are the means around their 10% and 90% points. Its count includes its share of the bonds, so a formally empty shell has one too.", "Energies are from the Fermi level, and states are counted down to −12 eV, or −17 for Ti 3d, Cr 3d and Al 3p. A shell may have gaps between its marks, so its centre is a mean and needn't be a level. Weight in a distant band can pull a mark far out, and the centre too.", "Densities of states are of both spins, and are converged to about 5%, except beside narrow peaks and in dips. Those at the Fermi level are averaged over about 0.1 eV, so beside a steep edge they take in its tail.", "The rest of the states lies in shells that aren't named, such as most elements' outer s, or in no orbital, as between the atoms. Most metals' empty p shells aren't projected on, so their neighbours' counts and shares take in part of that weight.", "These states are calculated without spin–orbit coupling, which would split Ir 5d.", "The remaining notes are on the crystal's structure and ground state.", "r²SCAN puts the magnetic metals Cr, Fe and Co too low in energy beside many of their compounds, so one that has been made can seem unstable, most of all where that element is among its competing phases.", "r²SCAN can give a metal moments that are too large, or that the real one lacks, and can choose the wrong order."], "values": {"filled_shells": {"Ti 3d": {"electrons_per_atom": 2.9, "centre_eV": -2.69, "lower_mark_eV": -5.4, "upper_mark_eV": -0.8}, "Cr 3d": {"electrons_per_atom": 5.1, "centre_eV": -2.67, "lower_mark_eV": -4.9, "upper_mark_eV": -1.2}, "Fe 3d": {"electrons_per_atom": 7.0, "centre_eV": -1.65, "lower_mark_eV": -3.8, "upper_mark_eV": -0.5}, "Ir 5d": {"electrons_per_atom": 8.0, "centre_eV": -3.79, "lower_mark_eV": -5.4, "upper_mark_eV": -2.0}, "Al 3p": {"electrons_per_atom": 2.5, "centre_eV": -3.85, "lower_mark_eV": -6.5, "upper_mark_eV": -1.3}}, "states_at_the_fermi_level_per_eV_per_atom": 0.22, "mean_states_per_eV_per_atom_in_ranges_from_the_fermi_level": {"−1.5 to 0 eV": 0.64, "−0.3 to 0 eV": 0.33, "0 to 0.3 eV": 0.36, "0 to 1.5 eV": 0.66}, "shares_at_the_fermi_level_percent": {"Fe 3d": 30, "Ti 3d": 24, "Ir 5d": 14, "Cr 3d": 14, "Al 3p": 10, "the rest": 8}, "states_at_the_fermi_level_per_eV_per_atom_of_its_element": {"Ti 3d": 0.21, "Cr 3d": 0.24, "Fe 3d": 0.51, "Ir 5d": 0.12, "Al 3p": 0.082}}, "structure": {"cell": {"a": 4.274, "c": 6.083}, "sites": [["Ti", "2g", 0, 0.5, 0.2623], ["Cr", "1a", 0, 0, 0], ["Fe", "1c", 0.5, 0.5, 0.5], ["Ir", "1b", 0.5, 0.5, 0], ["Ir", "1d", 0, 0, 0.5], ["Al", "2g", 0, 0.5, 0.7413]], "relaxed_in": "r²SCAN", "starting_structure": "a calculated one from the Open Quantum Materials Database"}, "ground_state": {"method": "r²SCAN", "program": "our DFT code", "energy_above_hull_meV_per_atom": 12, "magnetic_order": "antiferromagnetic"}, "notes_on_the_results": {"notes": ["Within 1.5 eV of the Fermi level the density of states, per eV and atom and averaged over about 0.1 eV, is highest (1.09) at −1.45 eV. Within 1.5 eV of the Fermi level it is lowest (0.21) at −0.05 eV."]}, "run_times": {"this_property": ["Our DFT code, r²SCAN single point with density of states (32 atoms, 108 k-points, 726-point k-mesh for the density of states, spin-polarised): 6.3 min on 16 vCPUs (AMD EPYC)."]}}